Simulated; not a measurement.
{"formula": "Mg5Pd6Au", "space_group": "Immm", "property": "optical response and colour of a metal", "method": {"name": "r²SCAN", "program": "dft", "known_error": "In our tests on 21 metals, its reflectance near 633 nm missed the measured one by 4 percentage points in the median, but by 19 to 28 in copper, TiN and AuAl₂, and in an earlier test by 38 in VN."}, "notes": ["The spectrum is that of independent particles, without local fields or spin–orbit coupling. The free electrons' damping isn't calculated, but taken as 0.1 eV. The transitions between bands are smeared by 0.1 eV, and their lifetimes, which would smooth peaks and dips, are left out.", "A reflectance is a flat surface's at normal incidence, and the colour is that of its mirror reflection in daylight. They and ε are means over polarisations. The film is free-standing and has that mean ε, and the sunlight is AM1.5G. The sphere is far smaller than the wavelength, and a value for a range is a mean over photon energy.", "The lowest plasmon is taken as the first energy at which ε₁ rises through zero with an ε₂ under 2, or under 5 if that zero is sharp."], "structure": {"cell": {"a": 4.238, "b": 6.986, "c": 12.706}, "sites": [["Mg", "2a", 0, 0, 0], ["Mg", "4i", 0, 0, 0.3454], ["Mg", "4j", 0.5, 0, 0.1718], ["Pd", "4h", 0, 0.27, 0.5], ["Pd", "8l", 0, 0.2398, 0.1693], ["Au", "2d", 0.5, 0, 0.5]], "relaxed_in": "r²SCAN", "starting_structure": "a calculated one from the Alexandria database"}, "values": {"unscreened_plasma_energy_of_free_electrons_eV": 5.78, "least_unscreened_plasma_energy_over_polarisations_eV": 5.05, "polarisation_of_plasmon_and_onset": "along b", "lowest_plasmon_eV": null, "interband_onset_eV": null, "reflectance_percent": {"450 nm": 55, "550 nm": 59, "633 nm": 64, "650 nm": 65}, "permittivity_at_633_nm": {"ε1": -8.2, "ε2": 12}, "interband_ε2": {"0.5 eV": 81, "0.75 eV": 39, "1 eV": 25, "1.25 eV": 17, "1.5 eV": 15, "2 eV": 12, "3 eV": 7.6, "5 eV": 4.7}, "plasmonic_quality_−ε1/ε2_at_633_nm": 0.68, "colour_CIELAB": {"L*": 82, "a*": 1, "b*": 4, "C*": 5}, "sunlight_absorbed_by_an_opaque_piece_percent": 31, "daylight_through_a_10_nm_film_percent": 34, "width_of_hyperbolic_range_eV": 0.0, "absorption_of_a_small_sphere_in_water_um2_per_um3": {"400 to 700 nm": 26, "700 to 1350 nm": 4.4}, "mean_interband_ε2_from_800_to_2500_nm": 31}, "ground_state": {"method": "r²SCAN", "program": "dft", "energy_above_hull_meV_per_atom": 0, "magnetic_order": "none"}, "notes_on_the_results": {"notes": ["The free electrons' plasma energy is 5.78 eV (5.0 along a, 6.8 along b and 5.4 along c). The plasmon is given for light polarised along b, where the crystal conducts best. That polarisation's ε₁ first rises through zero at 7.26 eV, but with an ε₂ of 2.3 that is too damped to count as a plasmon. With such a loss a zero counts only if its width is under a fifth of its energy, and this one's width is 4.25 eV. That polarisation has no plasmon up to 24 eV.", "For light polarised along b, the ε₂ of the transitions between bands is already over 1 at 0.3 eV, the lowest energy that is looked at, so no onset is given.", "At 633 nm, by axis, ε is −7.2 + 13i along a, −11 + 8.3i along b and −6.8 + 15i along c. Depending on the polarisation, it reflects 61% along a, 71% along b and 60% along c, a contrast of 12 points by the unrounded values.", "The absorption of a small sphere of it in water has no strong, clear peak between 0.5 and 5 eV, but rises to 92 μm² per μm³ by 5 eV. The sphere's plasmon needs ε₁ near −3.5 and a small ε₂.", "From 6.98 eV to 7.25 eV, ε₁ is negative for one polarisation and positive for another. But to count as hyperbolic it has to be larger in size than ε₂ in both, and no such range is 0.05 eV wide. Within that stretch it comes nearest at 7.13 eV, where ε is 0.13 + 2.6i along a, −0.15 + 2.4i along b and 0.15 + 2.5i along c."]}, "run_times": {"this_property": ["r²SCAN single point with independent-particle optics (12 atoms, 320 k-points, 160-point k-mesh for the optics, 177 bands, k·p interpolation between the k-points): 2.9 min on 4 vCPUs (AMD EPYC)."]}}